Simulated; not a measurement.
{"formula": "MgZr", "space_group": "Pmmn", "property": "relaxed structure and formation energy", "method": {"name": "r²SCAN", "program": "dft", "known_error": "On alloys and other crystals with few anions or none in our tests, it missed measured formation enthalpies by 0.05 eV per atom and volumes by 1.5% on average. Its competing phases and elements may have used any of our builds. Put on one zero, their energies agreed within 0.13 meV per atom in nine of ten, but about one magnetic run in fifty ended in another state."}, "notes": ["A learned potential took the relaxation's first steps, and DFT finished it. No distortion of lower symmetry was looked for, except any that an order of spins or orbitals brings, so the crystal may be unstable against one.", "The hull is built from a list of measured and predicted phases of these elements, in the same method. Most of those were relaxed by a learned potential and then loosely by DFT, which in a few left the potential's cell as it was.", "In our tests the cohesive energies of 22 transition metals missed by 0.4 eV per atom on average, and a compound carries its elements' errors in proportion.", "The states at the Fermi level are averaged over about 0.1 eV.", "A label such as Mg1 counts that element's sites, in the structure's order.", "The formation energy is relative to hcp Mg and ω-Zr (lower in r²SCAN than its usual form)."], "caution": "Some of these results are doubtful; see the notes after them.", "values": {"formation_energy_eV_per_atom": 0.012, "energy_above_hull_meV_per_atom": 35, "cohesive_energy_eV_per_atom": 3.69, "band_gap_eV": 0.0, "states_at_fermi_level_per_eV_per_atom": 0.69, "unenhanced_sommerfeld_coefficient_mJ_per_K2_per_mol_of_atoms": 1.63, "density_g_per_cm3": 4.17, "volume_Å3_per_atom": 23.02, "magnetic_order": "antiferromagnetic", "kind_of_order_is_decided_in_this_method": false, "net_moment_μB_per_formula_unit": 0.0, "dimensions_of_bonding": 3, "is_polar": false, "nearest_neighbours_Å": {"Zr–Zr": 3.1, "Mg–Mg": 3.11}, "neighbours": {"Mg1": "10 Mg (2 at 3.11, 2 at 3.14 and 6 at 3.24 Å) and 2 Zr at 3.27 Å [anticuboctahedron]", "Mg2": "6 Mg (2 at 3.11, 2 at 3.14 and 2 at 3.24 Å) and 6 Zr (4 at 3.25 and 2 at 3.26 Å) [anticuboctahedron]", "Zr1": "10 Zr at 3.10 to 3.21 Å and 2 Mg at 3.26 Å [anticuboctahedron]", "Zr2": "6 Zr (2 at 3.10, 2 at 3.14 and 2 at 3.15 Å) and 6 Mg (4 at 3.25 and 2 at 3.27 Å) [anticuboctahedron]"}, "lowest_mixture_of_other_formulas": [{"formula": "Mg3Zr4", "space_group": "I4/mmm", "share_of_atoms": 0.875, "formation_energy_eV_per_atom": -0.014, "structure_is_from": "Alexandria"}, {"formula": "Mg", "share_of_atoms": 0.125}], "energy_above_that_mixture_meV_per_atom": 24}, "structure": {"origin_choice": 2, "cell": {"a": 3.139, "b": 5.197, "c": 11.286}, "sites": [["Mg", "2a", 0.25, 0.25, 0.0496], ["Mg", "2b", 0.25, 0.75, 0.2011], ["Zr", "2a", 0.25, 0.25, 0.5462], ["Zr", "2b", 0.25, 0.75, 0.6959]], "relaxed_in": "r²SCAN", "before_relaxation": {"source": "a calculated one from the Open Quantum Materials Database", "space_group": "Pmmn", "origin_choice": 2, "cell": {"a": 3.152, "b": 5.206, "c": 11.172}, "sites": [["Mg", "2a", 0.25, 0.25, 0.0489], ["Mg", "2b", 0.25, 0.75, 0.2026], ["Zr", "2a", 0.25, 0.25, 0.5458], ["Zr", "2b", 0.25, 0.75, 0.6975]]}}, "notes_on_the_results": {"notes": ["The crystal lies 35 meV per atom above another structure of this formula, one from OQMD in space group P4/nmm. That structure has a formation energy of −0.023 eV per atom and 23.0 Å³ per atom, and is listed with 4 atoms in its primitive cell. On its own mesh of k-points, that structure's gap is zero in r²SCAN.", "The magnetic order is undecided, since the lowest states are too close to rank with confidence. DFT often gives a metal weak moments that the real one lacks, so this one's may not be real."]}, "run_times": {"relaxation_and_ground_state": ["The learned potential PET-MAD, first guess at the structure, which DFT may not use (8 atoms): 13 s on 4 vCPUs (AMD EPYC).", "r²SCAN single point, 6 runs (8 atoms): from 8 s (180 k-points, light settings) to 31 s (180 k-points, spin-polarised, light settings) on 4 vCPUs, summing to 91 s.", "r²SCAN single point, 7 runs (spin-polarised): from 10 s (8 atoms, 462 k-points) to 34 s (16 atoms, 108 k-points, light settings) on 16 vCPUs, summing to 2.1 min.", "r²SCAN relaxation, 2 runs (8 atoms, spin-polarised): 11 s (216 k-points, 5 steps) and 30 s (462 k-points, 4 steps) on 16 vCPUs (AMD EPYC).", "r²SCAN single point with band energies (8 atoms, 462 k-points, bands at 227 k-points, spin-polarised): 43 s on 16 vCPUs (Intel Xeon).", "Together these used 62 vCPU-minutes."]}}